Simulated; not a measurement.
{"material": "amorphous Si₅₂B₃₄P₁₄ oxide", "family": "silicate glasses and oxynitrides", "design": {"base": "Si", "second": "P", "second_percent": 14, "third": "B", "third_percent": 34, "fourth": null, "fourth_percent": 0, "nitrogen": 0}, "nominal_atomic_percent": {"B": 11.72, "O": 65.52, "P": 4.83, "Si": 17.93}, "method": "One cell of this glass, which learned potentials quenched from the melt and DFT then relaxed. One cell's values scatter about the glass's. Springs kept the hot anions from pairing. So fast a quench leaves more disorder than a real glass has, and the composition may really crystallise or unmix. VASP then calculated the cells in r²SCAN+rVV10 at one k-point, without spin. A cell counts as relaxed if no force is over 0.15 eV/Å. A learned potential proposes how the ions follow a strain or a field, and directions in which it slides are pinned. That can leave one cell's modulus a fifth too high. The moduli are Voigt's averages, an upper bound. Neighbours are counted within 1.32 times the cation's usual distance to its three nearest anions, and their means are over the cations. The mean bond length averages each kind of bond's median. The formation energy is from the elements' crystals and molecules, whose runs had their own cutoff and k-meshes, with no correction. The electrons' responses are plain r²SCAN's. The spectrum is of independent electrons on a finer mesh, with the empty bands raised by HSE06's shift. Tauc's line is fitted where α is 30,000 to 200,000 per cm, and no gap is given where it ends well below the cells' lowest transitions. The index is at 633 nm, from ε∞ in a finite field, with that spectrum's dispersion.", "check_against_measurements": {"summary": "Against measurements on dense films and bulk glasses of oxides and oxynitrides, this method's mean error, and its root-mean-square error in a change, were: density 1% low and 5% (45 cases); Young's modulus 18% low and 21% (29 cases); index 1% high and 3% (34 cases); dielectric constant κ 3% low and 37% (76 cases); Tauc gap 13% low and 23% (31 cases, and 1 with no value). Over amorphous materials of all sorts, they were 1% high and 2% for 50 bond lengths, and 1% high and 13% for 53 coordination numbers. No formation energy or thermal conductivity was compared.", "properties": {"density": {"bar": "met", "least_change_taken_as_resolved": "12%"}, "Young's modulus": {"bar": "missed, with an error in a change of 21% (23% among films), against a bar of 11% and 64% for predicting no change", "least_change_taken_as_resolved": "26%"}, "refractive index": {"bar": "missed, with an error in a change of 4.1% among films, against a bar of 3.5% and 19% for predicting no change", "least_change_taken_as_resolved": "7%"}, "dielectric constant κ": {"bar": "missed, with an error in a change of 37% (45% among films), against a bar of 15% and 90% for predicting no change", "least_change_taken_as_resolved": "45%"}, "Tauc gap": {"bar": "missed, with an error in a change of 23%, against a bar of 9% and 39% for predicting no change", "least_change_taken_as_resolved": "26%"}, "mean bond length": {"bar": "missed, with an error in a change of 2.7% among films, against a bar of 2% and 22% for predicting no change", "least_change_taken_as_resolved": "4%"}, "mean coordination number": {"bar": "missed, with an error in a change of 13% (15% among films), against a bar of 10% and 69% for predicting no change", "least_change_taken_as_resolved": "17%"}}}, "atoms_in_the_cell": {"B": 11, "O": 65, "P": 5, "Si": 18}, "density_g_per_cm3": 2.161, "youngs_modulus_gpa": 38.137, "mean_coordination": 3.676, "mean_bond_length_angstrom": 1.542, "formation_energy_ev_per_atom": -2.716, "static_dielectric_constant": 3.784, "refractive_index": 1.47, "tauc_gap_ev": 8.19, "bulk_modulus_gpa": 20.209, "shear_modulus_gpa": 16.085, "electronic_dielectric_constant": 2.138, "hse06_gap_between_levels_at_gamma_ev": 6.883, "failures": [], "structure_from_the_learned_potential": {"cubic_cell_side_angstrom": 11.165, "positions_angstrom": {"B": [[0.315, 5.932, 8.494], [10.606, 4.486, 2.002], [6.44, 3.037, 4.885], [5.127, 2.724, 6.876], [6.895, 1.137, 9.896], [7.7, 1.36, 1.04], [8.771, 5.672, 3.208], [4.592, 0.807, 2.668], [3.872, 9.306, 8.465], [7.399, 10.145, 5.285], [8.757, 9.838, 8.597]], "O": [[6.052, 4.341, 4.791], [8.346, 2.547, 0.797], [2.825, 7.684, 6.532], [9.831, 4.556, 5.967], [5.925, 2.218, 5.864], [1.1, 1.43, 0.42], [0.436, 4.743, 7.827], [9.433, 7.02, 6.65], [4.31, 1.863, 7.532], [0.596, 2.851, 5.882], [10.622, 5.213, 0.852], [4.354, 2.057, 3.249], [4.435, 0.594, 1.341], [5.116, 6.514, 5.929], [4.75, 4.346, 2.128], [8.149, 6.279, 2.122], [1.312, 5.245, 5.399], [8.028, 0.058, 4.76], [8.066, 8.971, 5.456], [7.373, 2.369, 9.508], [3.642, 0.022, 5.641], [4.98, 10.94, 3.443], [2.894, 8.41, 8.846], [9.781, 1.642, 3.726], [5.332, 9.759, 10.87], [7.046, 0.713, 0.032], [7.398, 2.598, 4.051], [0.932, 9.955, 0.742], [9.959, 2.222, 9.918], [9.548, 9.442, 7.525], [7.688, 0.778, 2.259], [11.162, 3.246, 1.976], [7.38, 5.398, 6.77], [1.027, 7.046, 8.08], [10.658, 6.11, 9.528], [0.466, 0.076, 9.576], [8.352, 6.075, 4.431], [9.755, 4.764, 3.056], [9.963, 7.897, 2.407], [0.294, 0.312, 5.305], [7.628, 9.196, 9.061], [5.132, 4.055, 7.181], [3.093, 6.457, 4.207], [9.081, 10.998, 9.248], [2.976, 3.973, 3.992], [8.707, 4.595, 10.324], [1.687, 7.521, 0.609], [7.735, 8.782, 1.513], [6.267, 0.267, 9.052], [9.106, 7.193, 0.084], [1.157, 1.189, 3.015], [2.636, 3.006, 1.713], [10.63, 8.598, 4.975], [1.876, 1.102, 7.267], [3.309, 5.897, 8.321], [6.106, 10.212, 5.699], [10.456, 1.285, 7.539], [1.243, 8.698, 2.866], [2.941, 10.928, 10.622], [10.478, 10.414, 3.105], [1.204, 5.455, 2.869], [5.187, 8.961, 8.469], [3.263, 9.358, 1.492], [4.243, 8.739, 4.66], [3.514, 10.547, 8.13]], "P": [[8.644, 7.651, 1.526], [3.778, 3.425, 2.678], [1.79, 8.756, 1.363], [2.591, 7.12, 8.002], [2.071, 5.306, 4.032]], "Si": [[3.388, 0.61, 7.127], [1.197, 2.246, 1.786], [4.724, 10.27, 4.883], [0.511, 1.367, 6.501], [8.735, 5.736, 5.963], [3.873, 7.339, 5.341], [0.232, 4.352, 6.273], [9.464, 8.555, 6.149], [11.018, 0.611, 3.782], [8.214, 1.26, 3.708], [8.603, 2.99, 10.406], [6.161, 9.836, 9.434], [1.371, 0.008, 10.897], [10.841, 8.873, 3.377], [9.763, 5.75, 10.795], [5.879, 5.125, 6.207], [10.309, 0.877, 9.086], [4.082, 10.404, 0.493]]}}, "structure_relaxed_by_dft": {"cubic_cell_side_angstrom": 11.182, "positions_angstrom": {"B": [[0.314, 5.943, 8.501], [10.613, 4.49, 1.995], [6.449, 3.05, 4.888], [5.131, 2.729, 6.883], [6.911, 1.134, 9.909], [7.711, 1.357, 1.044], [8.782, 5.696, 3.209], [4.591, 0.8, 2.683], [3.878, 9.327, 8.476], [7.414, 10.167, 5.294], [8.774, 9.854, 8.612]], "O": [[6.061, 4.359, 4.802], [8.365, 2.541, 0.796], [2.816, 7.694, 6.533], [9.843, 4.567, 5.963], [5.927, 2.227, 5.863], [1.104, 1.401, 0.448], [0.426, 4.76, 7.823], [9.457, 7.034, 6.653], [4.31, 1.869, 7.535], [0.592, 2.853, 5.889], [10.648, 5.225, 0.85], [4.338, 2.049, 3.264], [4.429, 0.583, 1.355], [5.114, 6.529, 5.946], [4.761, 4.328, 2.154], [8.157, 6.318, 2.127], [1.305, 5.248, 5.394], [8.031, 0.072, 4.77], [8.1, 9.001, 5.466], [7.399, 2.364, 9.52], [3.649, 0.006, 5.66], [4.996, 10.957, 3.46], [2.895, 8.422, 8.839], [9.791, 1.647, 3.736], [5.341, 9.774, 10.889], [7.053, 0.711, 0.032], [7.408, 2.612, 4.053], [0.941, 9.941, 0.732], [9.981, 2.228, 9.937], [9.567, 9.453, 7.54], [7.696, 0.781, 2.268], [11.179, 3.252, 1.97], [7.393, 5.421, 6.773], [1.027, 7.064, 8.086], [10.686, 6.12, 9.544], [0.465, 0.075, 9.598], [8.372, 6.103, 4.435], [9.761, 4.779, 3.046], [9.972, 7.927, 2.4], [0.273, 0.309, 5.324], [7.645, 9.21, 9.081], [5.146, 4.064, 7.191], [3.099, 6.452, 4.225], [9.097, 11.02, 9.258], [2.971, 3.975, 4.002], [8.731, 4.6, 10.349], [1.709, 7.512, 0.629], [7.75, 8.801, 1.485], [6.284, 0.259, 9.064], [9.133, 7.203, 0.087], [1.155, 1.207, 3.044], [2.635, 3.004, 1.734], [10.654, 8.605, 4.974], [1.879, 1.101, 7.27], [3.292, 5.913, 8.322], [6.117, 10.215, 5.708], [10.478, 1.295, 7.559], [1.248, 8.711, 2.864], [2.946, 10.931, 10.64], [10.502, 10.435, 3.109], [1.216, 5.468, 2.87], [5.194, 8.981, 8.487], [3.263, 9.368, 1.497], [4.243, 8.752, 4.668], [3.521, 10.572, 8.153]], "P": [[8.66, 7.673, 1.516], [3.778, 3.418, 2.693], [1.798, 8.755, 1.365], [2.583, 7.138, 8.0], [2.073, 5.309, 4.036]], "Si": [[3.392, 0.609, 7.141], [1.195, 2.248, 1.796], [4.735, 10.281, 4.894], [0.51, 1.37, 6.514], [8.751, 5.753, 5.966], [3.874, 7.351, 5.346], [0.226, 4.357, 6.273], [9.493, 8.572, 6.16], [11.029, 0.616, 3.797], [8.221, 1.271, 3.715], [8.622, 2.995, 10.424], [6.177, 9.844, 9.456], [1.374, 11.175, 10.916], [10.861, 8.889, 3.374], [9.789, 5.76, 10.809], [5.888, 5.142, 6.222], [10.327, 0.881, 9.105], [4.089, 10.414, 0.498]]}}, "run_times": ["melt and quench on the learned potential PET-MAD-S 1.6 (with VASP's single points, to correct its pressure), 6 runs (96 to 99 atoms): 5,435 to 10,470 s each on 4 vCPUs (AMD EPYC, Intel Xeon).", "r²SCAN+rVV10 relaxation in VASP, 6 runs (96 to 99 atoms): 317 to 633 s each on 16 vCPUs (AMD EPYC, Intel Xeon).", "r²SCAN response to a field in VASP, 4 runs (96 to 99 atoms): 724 to 1,707 s each on 16 vCPUs (AMD EPYC, Intel Xeon).", "r²SCAN response to a field in VASP (again, by damped steps, as the Born charges had missed their sum rule), 3 runs (96 to 99 atoms): 1,009 to 2,431 s each on 16 vCPUs (AMD EPYC, Intel Xeon).", "r²SCAN+rVV10 force constants in VASP, 4 runs (96 to 99 atoms): 358 to 1,059 s each on 16 vCPUs (AMD EPYC, Intel Xeon).", "r²SCAN+rVV10 elastic constants in VASP, 6 runs (96 to 99 atoms): 577 to 1,020 s each on 16 vCPUs (AMD EPYC, Intel Xeon).", "HSE06 levels in VASP, 4 runs (96 to 99 atoms): 152 to 296 s each on 16 vCPUs (AMD EPYC).", "r²SCAN optical spectrum in VASP, 4 runs (96 to 99 atoms): 327 to 551 s each on 16 vCPUs (AMD EPYC, Intel Xeon)."]}